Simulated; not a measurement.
{"formula": "Hf2Ni2Cu3", "space_group": "C2/m", "property": "Bader charges", "method": {"name": "r²SCAN, with Bader's analysis of the density", "program": "our DFT code", "known_error": "In our tests on over 100 crystals, our DFT code's and VASP's mean charges of an element differed by 0.01 e in the median, and by about 0.3 e at most, in perchlorates, where our DFT code's match a calculation with all the electrons."}, "notes": ["Sites are numbered by element in the order of the structure's list, and are given only where an element's atoms differ by 0.05 e or more.", "A Bader charge is not an oxidation state: in a salt it's usually smaller, and in an alloy it also counts how the atoms share the space.", "Our own script averages the atoms' charges, and gives any maximum of the density on a bond between two like atoms of a non-metal or metalloid to those atoms.", "Electrons between the atoms, as in an electride, count as an atom's unless the density has a maximum there.", "The values leave out spin–orbit coupling."], "values": {"mean_charges_e": {"Hf": 1.6, "Ni": -0.89, "Cu": -0.47}, "charges_of_unlike_sites_e": {"Cu1": -0.35, "Cu2": -0.53}, "mean_basin_volumes_Å3": {"Hf": 13.8, "Ni": 14.4, "Cu": 13.9}}, "structure": {"cell": {"a": 8.622, "b": 3.891, "c": 6.283, "beta": 111.59}, "sites": [["Hf", "4i", 0.3601, 0, 0.2317], ["Ni", "4i", 0.3519, 0, 0.8087], ["Cu", "2a", 0, 0, 0], ["Cu", "4i", 0.1249, 0, 0.4357]], "relaxed_in": "r²SCAN", "starting_structure": "a calculated one from the Alexandria database"}, "ground_state": {"method": "r²SCAN", "program": "our DFT code", "energy_above_hull_meV_per_atom": 46, "magnetic_order": "none"}, "run_times": {"this_property": ["Our DFT code, r²SCAN single point with Bader charges (7 atoms, 972 k-points): 15 s on 16 vCPUs (AMD EPYC)."]}}